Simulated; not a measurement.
{"formula": "In2GeTe4", "space_group": "I-4", "property": "infrared spectrum", "method": {"name": "r²SCAN+rVV10, from the harmonic vibrations at Γ and the Born charges, with the response to a field in r²SCAN", "program": "dft", "known_error": "In our tests of r²SCAN on 200 measured infrared and Raman lines of 41 crystals, half of the frequencies were within 1.6% and nine in ten within 7%, soft ones worst, but no intensity was compared with a measurement."}, "notes": ["By symmetry, the optical modes are 3A, seen in Raman spectra alone; and 5B + 5E, seen in both Raman and infrared spectra.", "Only a few kinds of bond are examined in naming a mode's motion, so it may also stretch others.", "The lines are at their harmonic, transverse frequencies. Stability away from Γ wasn't calculated. Intensities are areas, averaged over directions and for a mole of the formula as it's written. A relative one has the largest as 100, and is null where symmetry forbids the line. Brackets give the direction of the field that is absorbed. Only the main shares of the kinetic energy are given.", "The values leave out spin–orbit coupling.", "The remaining notes are on the crystal's structure and ground state.", "Without spin–orbit coupling, a narrow gap in r²SCAN+rVV10 of a compound of Sb, Te, Hg or Tl can be too wide as well as too narrow."], "caution": "Some of these results are doubtful; see the notes after them.", "values": {"infrared_active_lines": 10, "strongest_line_cm-1": 157, "its_intensity_km_per_mol": 372, "total_intensity_km_per_mol": 1040, "highest_polar_longitudinal_frequency_cm-1": 177, "lines": [{"frequency_cm-1": 23, "symmetry": "E (⊥ c)", "relative_intensity": 12, "raman_active": true, "kinetic_energy": "Te 83%"}, {"frequency_cm-1": 50, "symmetry": "B (∥ c)", "relative_intensity": 8, "raman_active": true, "kinetic_energy": "Te 62%, In 23%"}, {"frequency_cm-1": 53, "symmetry": "E (⊥ c)", "relative_intensity": 5, "raman_active": true, "kinetic_energy": "Te 53%, In 46%"}, {"frequency_cm-1": 69, "symmetry": "B (∥ c)", "relative_intensity": 2, "raman_active": true, "kinetic_energy": "Te 54%, In 42%"}, {"frequency_cm-1": 90, "symmetry": "A", "relative_intensity": null, "raman_active": true, "kinetic_energy": "Te 100%"}, {"frequency_cm-1": 113, "symmetry": "A", "relative_intensity": null, "raman_active": true, "kinetic_energy": "Te 100%"}, {"frequency_cm-1": 127, "symmetry": "A", "relative_intensity": null, "raman_active": true, "kinetic_energy": "Te 100%", "motion": "stretches In–Te"}, {"frequency_cm-1": 141, "symmetry": "B (∥ c)", "relative_intensity": 43, "raman_active": true, "kinetic_energy": "Te 57%, In 42%", "motion": "stretches In–Te"}, {"frequency_cm-1": 144, "symmetry": "E (⊥ c)", "relative_intensity": 34, "raman_active": true, "kinetic_energy": "Ge 71%, Te 20%", "motion": "stretches Ge–Te"}, {"frequency_cm-1": 156, "symmetry": "B (∥ c)", "relative_intensity": 0, "raman_active": true, "kinetic_energy": "Te 41%, Ge 37%, In 22%", "motion": "stretches Ge–Te and In–Te"}, {"frequency_cm-1": 157, "symmetry": "E (⊥ c)", "relative_intensity": 100, "raman_active": true, "kinetic_energy": "In 52%, Te 47%", "motion": "stretches In–Te"}, {"frequency_cm-1": 163, "symmetry": "E (⊥ c)", "relative_intensity": 47, "raman_active": true, "kinetic_energy": "In 57%, Te 35%", "motion": "stretches In–Te"}, {"frequency_cm-1": 170, "symmetry": "B (∥ c)", "relative_intensity": 29, "raman_active": true, "kinetic_energy": "In 42%, Ge 35%, Te 23%", "motion": "stretches In–Te and Ge–Te"}]}, "structure": {"cell": {"a": 6.387, "c": 12.404}, "sites": [["In", "2a", 0, 0, 0], ["In", "2c", 0, 0.5, 0.25], ["Ge", "2b", 0, 0, 0.5], ["Te", "8g", 0.2203, 0.7337, 0.8598]], "relaxed_in": "r²SCAN+rVV10", "starting_structure": "a calculated one from the Open Quantum Materials Database"}, "ground_state": {"method": "r²SCAN+rVV10", "program": "dft", "energy_above_hull_meV_per_atom": 111, "magnetic_order": "none"}, "notes_on_the_results": {"notes": ["The Born charges, as means over directions and each element's atoms, are 2.79 for In, 2.05 for Ge and −1.91 for Te. A line's dipole needn't follow from the mean Born charges, since their principal values run from 2.13 to 3.32 for In and from −3.26 to −0.49 for Te.", "In this method a strain lowers the structure's energy, so it is mechanically unstable, and these values are for it undistorted."]}, "run_times": {"this_property": ["r²SCAN+rVV10 finite-difference Γ-point phonons with their ground state, 2 runs (7 atoms): 81 s (5×5×5 k-mesh) and 3.5 min (432 k-points) on 16 vCPUs (AMD EPYC).", "r²SCAN DFPT permittivity and Born charges with their ground state (7 atoms, 5×5×5 k-mesh, further k-points of its own for the field's response): 26 s on 16 vCPUs (AMD EPYC).", "Together these used 84 vCPU-minutes."]}}